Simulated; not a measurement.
{"formula": "VMnPd6", "space_group": "P4/mmm", "property": "magnetocrystalline anisotropy and orbital moments", "method": {"name": "r²SCAN with spin–orbit coupling, in the projected form, by second variation, summed by tetrahedra", "program": "dft", "known_error": "On 20 ferromagnetic metals in our tests, given their measured structures and orders, it had the measured easy direction for 16 and the anisotropy constant within a factor of two for 10, but another order can reverse its sign. r²SCAN has no unique form for spins that can tilt. On 60 random magnets with small cells, in the DFT code but with smearing, older PAW data and coarser k-meshes, the spin–orbit part in its multicollinear form, which we trust less, differed from the projected form's by a median of 21%, and had the other sign for 6. In the projected form, second variation came within 10% of self-consistent runs for 56 of the 58 of those that had both."}, "notes": ["In the calculated order, spins are opposed in all of the Mn–Mn pairs at 3.89 Å and in all of the V–V pairs at 3.89 Å. The real crystal's pattern can be another.", "The anisotropy is for 0 K, and includes the dipolar energy. We haven't tested the orbital moments against measurements.", "The remaining notes are on the crystal's structure and ground state.", "r²SCAN can give a metal moments that are too large, or that the real one lacks, and can choose the wrong order."], "values": {"anisotropy_constant_MJ_per_m3": 0.11, "anisotropy_energy_meV_per_magnetic_atom": 0.042, "easy_axis": "c", "direction_is_clear_of_the_k_point_error": true, "orbital_moments_μB": {"spins along c": {"V": 0.021, "Mn": 0.015}, "spins along a": {"V": 0.02, "Mn": 0.015}}}, "structure": {"cell": {"a": 3.888, "c": 7.784}, "sites": [["V", "1a", 0, 0, 0], ["Mn", "1b", 0, 0, 0.5], ["Pd", "1c", 0.5, 0.5, 0], ["Pd", "1d", 0.5, 0.5, 0.5], ["Pd", "4i", 0, 0.5, 0.2448]], "relaxed_in": "r²SCAN", "starting_structure": "a calculated one from the Alexandria database"}, "ground_state": {"method": "r²SCAN", "program": "dft", "energy_above_hull_meV_per_atom": 0, "magnetic_order": "antiferromagnetic"}, "notes_on_the_results": {"notes": ["Spin–orbit coupling is added to the collinear state by second variation. In r²SCAN the spin moments within atomic spheres are V ±1.70, Mn ±4.27 μB. The magnetic atoms are taken to be those of V and Mn.", "The easy axis is c. Spins at right angles to it, along a, cost 0.042 meV per magnetic atom more, so K = 0.114 MJ/m³, to within about 0.013 from the k-points and how they are summed.", "In meV per magnetic atom, the energy along a less that along c is made of +0.0352 from spin–orbit coupling in second variation with smearing, +0.0017 from removing the smearing and +0.0049 from the dipolar fields between the atoms (without a sample's shape). Half the change in each element's spin–orbit energy is V +0.0075, Mn +0.0034, Pd +0.0176. That splits what two elements cause together equally between them, and would add up to the first part if second order were exact.", "Orbital moments are means over a site's atoms, projected on orthogonalised (Löwdin) atomic orbitals, in second variation, and positive where parallel to the atom's spin.", "The dipolar part is summed over the spin density of the run without spin–orbit coupling. It leaves out each atom's field on itself, taking an atom to be all the points that lie nearest to it. With touching spheres as the atoms, it would be +0.0050 meV per magnetic atom, in place of +0.0049.", "In its projected form, r²SCAN sees the spin density only along the direction that is being tested, so a tilt of the spins away from that direction has no exchange field.", "The finest k-mesh has 1,960 points. The directions' energies are summed on it by tetrahedra, which have no smearing but converge more slowly with the k-mesh. The density, the spin and orbital moments and the elements' shares have a Gaussian smearing of 0.1 eV. The PAW data and the cutoff, of 528 eV, are the defaults of the DFT code."]}, "run_times": {"this_property": ["r²SCAN single point (16 atoms, 245 k-points, spin-polarised): 34 s on 8 vCPUs (Intel Xeon).", "NumPy and SciPy, dipolar sum over the spin density: 7 s on 8 vCPUs (Intel Xeon).", "r²SCAN single point with force-theorem magnetic anisotropy, continued from the converged state (16 atoms, 245 k-points, 1,960-point k-mesh for the non-self-consistent bands, spin-polarised): 6.6 min on 8 vCPUs (Intel Xeon).", "Together these used 58 vCPU-minutes."]}}